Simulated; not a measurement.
{"formula": "Na2FeF5", "space_group": "C2/c", "property": "lattice thermal conductivity", "of": {"temperature_K": 600}, "method": {"name": "the phonons' Boltzmann equation with three-phonon, four-phonon and isotope scattering but none by spins, and wave-like tunnelling between branches, on forces from r²SCAN+U", "program": "The DFT code, phono3py 4.13 and FourPhonon 1.3, with our own scripts for the force constants", "known_error": "In our tests near 300 K, some in PBEsol, crystals that were too anharmonic for this method or had imaginary modes came out at 0.3 to 4 times the measured value."}, "notes": ["The crystal is taken as perfectly ordered, and any mixing of its elements on one kind of site, as in a solid solution, would usually lower the conductivity, and greatly if their masses differ widely.", "The forces are those of the antiferromagnetic state that was calculated, at 0 K. Heat that the spins carry is left out, and so is their scattering of phonons. That scattering would lower the lattice's part, above all where the spins are disordered. In our test at 300 K, MnF₂, MnO and MnTe, and NiO and Fe₂O₃ with a U, came out at 0.7 to 1.4 times their measured conductivities, but Cr₂O₃ at 3.4 times.", "An element's sites are numbered in the order in which the structure lists them.", "Wavevectors q are in the reciprocal axes of the conventional cell.", "The remaining notes are on the crystal's structure and ground state.", "In our tests on five chlorides and bromides, the gap in r²SCAN with a U was up to 1.5 eV too narrow. We have tested no fluoride, whose gap may be several eV too narrow.", "r²SCAN+U can choose the wrong magnetic order, or give one to a crystal that really has none."], "caution": "Some of these results are doubtful; see the notes after them.", "values": {"conductivity_W_per_m_K": null}, "structure": {"cell": {"a": 11.516, "b": 5.398, "c": 7.442, "beta": 113.36}, "sites": [["Na", "8f", 0.1393, 0.5006, 0.2575], ["Fe", "4a", 0, 0, 0], ["F", "4e", 0, 0.8475, 0.25], ["F", "8f", 0.0713, 0.3059, 0.4613], ["F", "8f", 0.1647, 0.1358, 0.1354]], "relaxed_in": "r²SCAN+U (U = 2.5 eV on Fe)", "starting_structure": "a calculated one from the Alexandria database"}, "ground_state": {"method": "r²SCAN+U", "program": "dft", "energy_above_hull_meV_per_atom": 11, "magnetic_order": "antiferromagnetic"}, "notes_on_the_results": {"notes": ["The conductivity isn't settled, since in displacements as large as thermal motion's at 600 K the cubic forces are 31.6% of the harmonic ones, and we trust force constants of the lattice at rest only up to 30%. The fitted force constants give no imaginary phonon.", "Its phonons' widths are on average 19.1% of their frequencies, counting none as over 100%, where we trust this perturbation theory only up to 8%. Without four-phonon scattering, whose calculated rates are unsure once they are so high, the mean width would be 11.3%. The solution itself came to 1.09 W/(m K), as a mean over directions. That and the figures below may be far off, and count as no values. In our tests, crystals that were too anharmonic mostly came out at 0.4 to 0.9 times their measured conductivities, but CuI at 4 times. The force constants were fitted to the forces in 86 randomly displaced supercells, with Born charges found by perturbation theory with PBEsol+U, on the crystal as relaxed in that, with a U of 3.5 eV on Fe.", "By direction, the solution came to 1.01 W/(m K) along a, 1.02 along b and 1.27 along c, and its principal values are 0.98, 1.02 and 1.27. The lowest lies 7° from the normal to b and c.", "The heat capacity is 3.00 MJ/(m³ K). In displacements as large as classical thermal motion's, the cubic forces are 32% of the harmonic ones. The strongest bonds set that figure, which says little of a loosely held atom. Over all the modes, most of which carry little heat, the phonons' widths are on average 19.1% of their frequencies, and would be 11.3% without four-phonon scattering. Four-phonon collisions make 38% of the scattering of those that carry the heat.", "Half of the heat is carried by phonons below 47 cm⁻¹, and nine tenths below 290, in a spectrum that reaches 597 and whose widest gap runs from 440 to 495. Half is carried by free paths of over 2.3 nm, in modes that hold 0.70% of the heat capacity. Half is carried by phonons that are faster than 2.2 km/s, and half by those that live longer than 0.88 ps. These medians follow whichever modes still carry the heat, so more scattering can raise them.", "By frequency, in steps of 50 cm⁻¹ from zero, the shares of the heat are 54, 16, 5, 6, 5, 4, 2, 1 and 1%, with 4% above 450. By branch, counted from the lowest at each wavevector, the first 6 carry 19, 30, 16, 3, 1 and 2%, and the other 42 together 30%.", "These are the 8 modes with the largest shares of the heat on this mesh of 378 wavevectors, each with its number of equivalent wavevectors, its frequency, speed and lifetime, and their joint share: branch 2 at q = (0, 0, 1/7), ×2, 16 cm⁻¹, 3.8 km/s, 9.3 ps, 5.5%; branch 3 at q = (0, 0, 1/7), ×2, 38 cm⁻¹, 5.6 km/s, 3.5 ps, 4.6%; branch 2 at q = (0, 1/9, 1/7), ×4, 30 cm⁻¹, 3.0 km/s, 4.2 ps, 2.9%; branch 2 at q = (1/3, 1/9, −1/7), ×4, 35 cm⁻¹, 3.1 km/s, 2.8 ps, 2.6%; branch 1 at q = (0, 0, 1/7), ×2, 16 cm⁻¹, 2.3 km/s, 9.2 ps, 2.0%; branch 3 at q = (0, 1/9, 1/7), ×4, 45 cm⁻¹, 4.2 km/s, 1.3 ps, 1.8%; branch 3 at q = (0, 1/9, 0), ×2, 33 cm⁻¹, 4.5 km/s, 1.9 ps, 1.7%; branch 2 at q = (0, 1/9, 0), ×2, 17 cm⁻¹, 2.4 km/s, 6.9 ps, 1.6%. The modes nearest Γ also stand for the longer waves that the mesh misses, so their shares, and those of the lowest frequencies, depend on the mesh. The four-phonon rates are sampled at random, so the lifetime and share of a mode that is scattered mostly that way can be far off.", "It would be 24% higher without four-phonon scattering, the same with one isotope of each element, and the same by relaxation times, which treat every collision as resisting the flow. Tunnelling between modes gives 66% of it, or 0.72 W/(m K), which is left out of the shares of the heat above. Our own correction for the longest sound waves, which phono3py's mesh samples poorly, gives 5% of the conductivity. In grains of 100 nm, whose walls scatter every phonon, it is 1.07 W/(m K), or 98% as much. That includes 0.72 W/(m K) of tunnelling, which was calculated again with the walls' scattering added to the modes' widths. Of the heat in those grains, tunnelling aside, half is carried below 49 cm⁻¹ and nine tenths below 301, and the lowest three branches carry 62%. With tunnelling, the conductivity within such a grain is 0.98 W/(m K) along a, 1.00 along b and 1.24 along c. Tunnelling isn't calculated again for the mean values without four-phonon scattering and with one isotope of each element, but is held at 0.72 W/(m K).", "By the fitted force constants, the lowest optical mode at Γ is 67 cm⁻¹, with 88% of its kinetic energy on F (54% on F3 and 25% on F1) and 12% on Na; and the lowest mode of the waves that double the cell, at the zone-boundary point q = (1, 0, 0), is 32 cm⁻¹, moving the atoms mostly along c, with 44% of its kinetic energy on F (20% on F2 and 14% on F3), 31% on Fe and 25% on Na. Under 40 cm⁻¹ the fit can be off by tens of cm⁻¹, and can hide a weak instability. A mode can be low because its atoms are heavy, so these shares needn't show which atom is held most loosely.", "At 600 K its phonons are strongly damped. Heat then also shifts their frequencies, which is left out, and can change the value by a third or more.", "A separate calculation of its harmonic spectrum, by frozen waves, found no imaginary mode at its own wavevectors."]}, "run_times": {"this_property": ["Drawing of randomly displaced supercells: 2 s on 4 vCPUs (Intel Xeon).", "r²SCAN+U single point, 34 runs (spin-polarised): from 18 s (48 atoms, 2×2×2 k-mesh) to 4.2 min (80 atoms, 4 k-points) on 4 vCPUs, summing to 34 min.", "r²SCAN+U single point, 44 runs (spin-polarised): from 6 s (64 atoms, 4 k-points) to 32 s (80 atoms, 6 k-points) on 16 vCPUs, summing to 12 min.", "r²SCAN+U single point, 12 runs (80 atoms, spin-polarised): from 4 s (2×2×2 k-mesh) to 4 s (6 k-points) on one H100 GPU, summing to 46 s.", "PBEsol+U single point, 2 runs (16 atoms, spin-polarised): 13 s (60 k-points) and 49 s (200 k-points) on 4 vCPUs (Intel Xeon Platinum 8488C).", "PBEsol+U relaxation (16 atoms, 60 k-points, spin-polarised, 6 steps): 50 s on 4 vCPUs (Intel Xeon 6975P-C).", "PBEsol+U single point with band energies (16 atoms, 200 k-points, bands at 156 k-points, spin-polarised): 68 s on 4 vCPUs (Intel Xeon Platinum 8488C).", "PBEsol+U single point with band energies (16 atoms, 200 k-points, bands at 67 k-points, spin-polarised): 17 s on 16 vCPUs (AMD EPYC).", "PBEsol+U DFPT permittivity and Born charges with their ground state (16 atoms, 72 k-points, further k-points of its own for the field's response, spin-polarised): 2.8 min on 4 vCPUs (Intel Xeon 6975P-C).", "phono3py and FourPhonon, phonon Boltzmann transport with three-phonon scattering and randomly sampled four-phonon processes, after a fit of force constants to given forces (16 atoms, 378 three-phonon q-points): 3.3 min on 16 vCPUs (AMD EPYC).", "Together these used 6.9 vCPU-hours and 46 s of an H100."]}}